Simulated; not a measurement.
{"formula": "C4H12BKO12Sr", "space_group": "P1", "property": "infrared spectrum", "method": {"name": "r²SCAN+rVV10, from the harmonic vibrations at Γ and the Born charges, with the response to a field in r²SCAN", "program": "dft", "known_error": "In our tests of r²SCAN on 200 measured infrared and Raman lines of 41 crystals, half of the frequencies were within 1.6% and nine in ten within 7%, soft ones worst, but no intensity was compared with a measurement."}, "notes": ["By symmetry, the optical modes are 90A, seen in both Raman and infrared spectra.", "Only a few kinds of bond are examined in naming a mode's motion, so it may also stretch others.", "The lines are at their harmonic, transverse frequencies. Stability away from Γ wasn't calculated. Intensities are areas, averaged over directions and for a mole of the formula as it's written. A relative one has the largest as 100. Only the main shares of the kinetic energy are given.", "Harmonic stretches of bonds to H lie several per cent above the real ones.", "The remaining notes are on the crystal's structure and ground state.", "The gap in r²SCAN+rVV10 is typically 20 to 30% too narrow, by our tests."], "caution": "Some of these results are doubtful; see the notes after them.", "values": {"infrared_active_lines": 90, "strongest_line_cm-1": 3264, "its_intensity_km_per_mol": 1949, "total_intensity_km_per_mol": 20748, "highest_polar_longitudinal_frequency_cm-1": 3762, "lines": [{"frequency_cm-1": 71, "symmetry": "A", "relative_intensity": 2, "raman_active": true, "kinetic_energy": "K 69%, O 24%"}, {"frequency_cm-1": 84, "symmetry": "A", "relative_intensity": 0, "raman_active": true, "kinetic_energy": "O 66%, K 21%"}, {"frequency_cm-1": 93, "symmetry": "A", "relative_intensity": 0, "raman_active": true, "kinetic_energy": "O 63%, K 26%"}, {"frequency_cm-1": 107, "symmetry": "A", "relative_intensity": 1, "raman_active": true, "kinetic_energy": "O 52%, Sr 34%"}, {"frequency_cm-1": 112, "symmetry": "A", "relative_intensity": 0, "raman_active": true, "kinetic_energy": "O 63%, Sr 19%"}, {"frequency_cm-1": 118, "symmetry": "A", "relative_intensity": 0, "raman_active": true, "kinetic_energy": "O 77%"}, {"frequency_cm-1": 122, "symmetry": "A", "relative_intensity": 2, "raman_active": true, "kinetic_energy": "O 61%, K 20%"}, {"frequency_cm-1": 133, "symmetry": "A", "relative_intensity": 0, "raman_active": true, "kinetic_energy": "O 77%"}, {"frequency_cm-1": 138, "symmetry": "A", "relative_intensity": 1, "raman_active": true, "kinetic_energy": "O 81%"}, {"frequency_cm-1": 142, "symmetry": "A", "relative_intensity": 2, "raman_active": true, "kinetic_energy": "O 52%, Sr 26%"}, {"frequency_cm-1": 149, "symmetry": "A", "relative_intensity": 2, "raman_active": true, "kinetic_energy": "O 50%, K 22%, Sr 21%"}, {"frequency_cm-1": 153, "symmetry": "A", "relative_intensity": 7, "raman_active": true, "kinetic_energy": "O 49%, K 33%"}, {"frequency_cm-1": 162, "symmetry": "A", "relative_intensity": 2, "raman_active": true, "kinetic_energy": "O 67%"}, {"frequency_cm-1": 167, "symmetry": "A", "relative_intensity": 2, "raman_active": true, "kinetic_energy": "O 78%", "motion": "shifts H₂O groups"}, {"frequency_cm-1": 181, "symmetry": "A", "relative_intensity": 0, "raman_active": true, "kinetic_energy": "O 89%"}, {"frequency_cm-1": 188, "symmetry": "A", "relative_intensity": 2, "raman_active": true, "kinetic_energy": "O 71%"}, {"frequency_cm-1": 199, "symmetry": "A", "relative_intensity": 2, "raman_active": true, "kinetic_energy": "O 83%"}, {"frequency_cm-1": 202, "symmetry": "A", "relative_intensity": 3, "raman_active": true, "kinetic_energy": "O 75%", "motion": "shifts H₂O groups"}, {"frequency_cm-1": 210, "symmetry": "A", "relative_intensity": 1, "raman_active": true, "kinetic_energy": "O 80%", "motion": "shifts H₂O groups"}, {"frequency_cm-1": 217, "symmetry": "A", "relative_intensity": 1, "raman_active": true, "kinetic_energy": "O 82%", "motion": "shifts H₂O groups"}, {"frequency_cm-1": 226, "symmetry": "A", "relative_intensity": 0, "raman_active": true, "kinetic_energy": "O 74%", "motion": "bends C₄H₄BO₈ groups"}, {"frequency_cm-1": 227, "symmetry": "A", "relative_intensity": 3, "raman_active": true, "kinetic_energy": "O 79%"}, {"frequency_cm-1": 238, "symmetry": "A", "relative_intensity": 2, "raman_active": true, "kinetic_energy": "O 81%", "motion": "bends C₄H₄BO₈ groups"}, {"frequency_cm-1": 240, "symmetry": "A", "relative_intensity": 0, "raman_active": true, "kinetic_energy": "O 78%", "motion": "shifts H₂O groups"}, {"frequency_cm-1": 251, "symmetry": "A", "relative_intensity": 3, "raman_active": true, "kinetic_energy": "O 80%"}, {"frequency_cm-1": 271, "symmetry": "A", "relative_intensity": 0, "raman_active": true, "kinetic_energy": "O 88%"}, {"frequency_cm-1": 297, "symmetry": "A", "relative_intensity": 0, "raman_active": true, "kinetic_energy": "O 84%", "motion": "bends C₄H₄BO₈ groups"}, {"frequency_cm-1": 322, "symmetry": "A", "relative_intensity": 0, "raman_active": true, "kinetic_energy": "O 84%", "motion": "bends C₄H₄BO₈ groups"}, {"frequency_cm-1": 331, "symmetry": "A", "relative_intensity": 0, "raman_active": true, "kinetic_energy": "O 84%", "motion": "shifts H₂O groups"}, {"frequency_cm-1": 381, "symmetry": "A", "relative_intensity": 5, "raman_active": true, "kinetic_energy": "H 47%, O 46%"}, {"frequency_cm-1": 394, "symmetry": "A", "relative_intensity": 5, "raman_active": true, "kinetic_energy": "O 60%, H 33%", "motion": "bends C₄H₄BO₈ groups"}, {"frequency_cm-1": 411, "symmetry": "A", "relative_intensity": 2, "raman_active": true, "kinetic_energy": "O 73%, C 16%", "motion": "bends C₄H₄BO₈ groups"}, {"frequency_cm-1": 449, "symmetry": "A", "relative_intensity": 0, "raman_active": true, "kinetic_energy": "O 82%", "motion": "bends C₄H₄BO₈ groups"}, {"frequency_cm-1": 507, "symmetry": "A", "relative_intensity": 6, "raman_active": true, "kinetic_energy": "H 75%, O 20%", "motion": "turns H₂O groups"}, {"frequency_cm-1": 516, "symmetry": "A", "relative_intensity": 5, "raman_active": true, "kinetic_energy": "O 60%, H 29%", "motion": "bends C₄H₄BO₈ groups"}, {"frequency_cm-1": 518, "symmetry": "A", "relative_intensity": 3, "raman_active": true, "kinetic_energy": "H 81%", "motion": "turns H₂O groups"}, {"frequency_cm-1": 536, "symmetry": "A", "relative_intensity": 0, "raman_active": true, "kinetic_energy": "O 52%, H 31%", "motion": "bends C₄H₄BO₈ groups"}, {"frequency_cm-1": 547, "symmetry": "A", "relative_intensity": 8, "raman_active": true, "kinetic_energy": "H 73%, O 24%", "motion": "turns H₂O groups"}, {"frequency_cm-1": 555, "symmetry": "A", "relative_intensity": 1, "raman_active": true, "kinetic_energy": "O 58%, H 34%", "motion": "bends C₄H₄BO₈ groups"}, {"frequency_cm-1": 569, "symmetry": "A", "relative_intensity": 2, "raman_active": true, "kinetic_energy": "H 75%, O 22%", "motion": "turns H₂O groups"}, {"frequency_cm-1": 609, "symmetry": "A", "relative_intensity": 3, "raman_active": true, "kinetic_energy": "C 43%, O 32%, H 24%", "motion": "bends C₄H₄BO₈ groups"}, {"frequency_cm-1": 628, "symmetry": "A", "relative_intensity": 10, "raman_active": true, "kinetic_energy": "H 83%", "motion": "turns H₂O groups"}, {"frequency_cm-1": 658, "symmetry": "A", "relative_intensity": 1, "raman_active": true, "kinetic_energy": "O 63%, C 23%", "motion": "bends C₄H₄BO₈ groups"}, {"frequency_cm-1": 663, "symmetry": "A", "relative_intensity": 12, "raman_active": true, "kinetic_energy": "H 55%, O 26%, C 18%"}, {"frequency_cm-1": 678, "symmetry": "A", "relative_intensity": 6, "raman_active": true, "kinetic_energy": "C 43%, O 31%, H 25%", "motion": "bends C₄H₄BO₈ groups"}, {"frequency_cm-1": 690, "symmetry": "A", "relative_intensity": 16, "raman_active": true, "kinetic_energy": "H 88%", "motion": "turns H₂O groups"}, {"frequency_cm-1": 719, "symmetry": "A", "relative_intensity": 6, "raman_active": true, "kinetic_energy": "H 58%, O 24%, C 19%"}, {"frequency_cm-1": 737, "symmetry": "A", "relative_intensity": 4, "raman_active": true, "kinetic_energy": "H 58%, O 27%"}, {"frequency_cm-1": 747, "symmetry": "A", "relative_intensity": 2, "raman_active": true, "kinetic_energy": "O 82%", "motion": "stretches B–O"}, {"frequency_cm-1": 752, "symmetry": "A", "relative_intensity": 6, "raman_active": true, "kinetic_energy": "H 86%", "motion": "turns H₂O groups"}, {"frequency_cm-1": 771, "symmetry": "A", "relative_intensity": 0, "raman_active": true, "kinetic_energy": "H 75%", "motion": "turns H₂O groups"}, {"frequency_cm-1": 791, "symmetry": "A", "relative_intensity": 16, "raman_active": true, "kinetic_energy": "H 84%", "motion": "turns H₂O groups"}, {"frequency_cm-1": 831, "symmetry": "A", "relative_intensity": 4, "raman_active": true, "kinetic_energy": "C 43%, O 22%, B 20%", "motion": "bends C₄H₄BO₈ groups"}, {"frequency_cm-1": 837, "symmetry": "A", "relative_intensity": 2, "raman_active": true, "kinetic_energy": "H 36%, O 35%, C 24%", "motion": "bends C₄H₄BO₈ groups"}, {"frequency_cm-1": 865, "symmetry": "A", "relative_intensity": 15, "raman_active": true, "kinetic_energy": "H 76%", "motion": "bends C₄H₄BO₈ groups"}, {"frequency_cm-1": 897, "symmetry": "A", "relative_intensity": 13, "raman_active": true, "kinetic_energy": "H 50%, O 17%, B 17%"}, {"frequency_cm-1": 923, "symmetry": "A", "relative_intensity": 21, "raman_active": true, "kinetic_energy": "H 64%, B 17%", "motion": "turns H₂O groups"}, {"frequency_cm-1": 941, "symmetry": "A", "relative_intensity": 2, "raman_active": true, "kinetic_energy": "O 49%, C 38%", "motion": "stretches C–C"}, {"frequency_cm-1": 975, "symmetry": "A", "relative_intensity": 18, "raman_active": true, "kinetic_energy": "C 38%, H 24%, B 21%"}, {"frequency_cm-1": 990, "symmetry": "A", "relative_intensity": 23, "raman_active": true, "kinetic_energy": "C 38%, B 32%, O 15%"}, {"frequency_cm-1": 1013, "symmetry": "A", "relative_intensity": 1, "raman_active": true, "kinetic_energy": "C 56%, O 22%, H 20%", "motion": "stretches C–C antisymmetrically"}, {"frequency_cm-1": 1045, "symmetry": "A", "relative_intensity": 12, "raman_active": true, "kinetic_energy": "B 65%, O 18%, H 15%", "motion": "stretches B–O antisymmetrically"}, {"frequency_cm-1": 1100, "symmetry": "A", "relative_intensity": 5, "raman_active": true, "kinetic_energy": "C 55%, O 32%", "motion": "stretches C–O"}, {"frequency_cm-1": 1115, "symmetry": "A", "relative_intensity": 16, "raman_active": true, "kinetic_energy": "C 58%, O 37%", "motion": "stretches C–O"}, {"frequency_cm-1": 1179, "symmetry": "A", "relative_intensity": 26, "raman_active": true, "kinetic_energy": "H 74%", "motion": "bends C₄H₄BO₈ groups"}, {"frequency_cm-1": 1238, "symmetry": "A", "relative_intensity": 2, "raman_active": true, "kinetic_energy": "H 73%, B 17%", "motion": "bends C₄H₄BO₈ groups"}, {"frequency_cm-1": 1252, "symmetry": "A", "relative_intensity": 0, "raman_active": true, "kinetic_energy": "H 70%, C 23%", "motion": "bends C₄H₄BO₈ groups"}, {"frequency_cm-1": 1275, "symmetry": "A", "relative_intensity": 0, "raman_active": true, "kinetic_energy": "H 73%, C 22%", "motion": "bends C₄H₄BO₈ groups"}, {"frequency_cm-1": 1341, "symmetry": "A", "relative_intensity": 15, "raman_active": true, "kinetic_energy": "H 48%, C 31%, O 20%"}, {"frequency_cm-1": 1361, "symmetry": "A", "relative_intensity": 3, "raman_active": true, "kinetic_energy": "H 72%, C 19%", "motion": "bends C₄H₄BO₈ groups"}, {"frequency_cm-1": 1404, "symmetry": "A", "relative_intensity": 23, "raman_active": true, "kinetic_energy": "C 51%, H 28%, O 21%", "motion": "stretches C–O symmetrically"}, {"frequency_cm-1": 1432, "symmetry": "A", "relative_intensity": 7, "raman_active": true, "kinetic_energy": "C 61%, O 31%", "motion": "stretches C–O symmetrically"}, {"frequency_cm-1": 1578, "symmetry": "A", "relative_intensity": 20, "raman_active": true, "kinetic_energy": "C 58%, O 25%, H 17%", "motion": "stretches C–O antisymmetrically"}, {"frequency_cm-1": 1606, "symmetry": "A", "relative_intensity": 86, "raman_active": true, "kinetic_energy": "C 64%, O 27%", "motion": "stretches C–O antisymmetrically"}, {"frequency_cm-1": 1642, "symmetry": "A", "relative_intensity": 7, "raman_active": true, "kinetic_energy": "H 92%", "motion": "bends H₂O groups"}, {"frequency_cm-1": 1665, "symmetry": "A", "relative_intensity": 18, "raman_active": true, "kinetic_energy": "H 75%", "motion": "bends H₂O groups"}, {"frequency_cm-1": 1687, "symmetry": "A", "relative_intensity": 2, "raman_active": true, "kinetic_energy": "H 90%", "motion": "bends H₂O groups"}, {"frequency_cm-1": 1708, "symmetry": "A", "relative_intensity": 5, "raman_active": true, "kinetic_energy": "H 94%", "motion": "bends H₂O groups"}, {"frequency_cm-1": 3061, "symmetry": "A", "relative_intensity": 0, "raman_active": true, "kinetic_energy": "H 92%", "motion": "stretches C–H"}, {"frequency_cm-1": 3081, "symmetry": "A", "relative_intensity": 1, "raman_active": true, "kinetic_energy": "H 92%", "motion": "stretches C–H"}, {"frequency_cm-1": 3264, "symmetry": "A", "relative_intensity": 100, "raman_active": true, "kinetic_energy": "H 94%", "motion": "stretches O–H"}, {"frequency_cm-1": 3357, "symmetry": "A", "relative_intensity": 94, "raman_active": true, "kinetic_energy": "H 94%", "motion": "stretches O–H"}, {"frequency_cm-1": 3422, "symmetry": "A", "relative_intensity": 38, "raman_active": true, "kinetic_energy": "H 94%", "motion": "stretches O–H"}, {"frequency_cm-1": 3432, "symmetry": "A", "relative_intensity": 65, "raman_active": true, "kinetic_energy": "H 94%", "motion": "stretches O–H"}, {"frequency_cm-1": 3458, "symmetry": "A", "relative_intensity": 49, "raman_active": true, "kinetic_energy": "H 94%", "motion": "stretches O–H"}, {"frequency_cm-1": 3525, "symmetry": "A", "relative_intensity": 41, "raman_active": true, "kinetic_energy": "H 94%", "motion": "stretches O–H"}, {"frequency_cm-1": 3532, "symmetry": "A", "relative_intensity": 36, "raman_active": true, "kinetic_energy": "H 94%", "motion": "stretches O–H"}, {"frequency_cm-1": 3570, "symmetry": "A", "relative_intensity": 73, "raman_active": true, "kinetic_energy": "H 94%", "motion": "stretches O–H"}, {"frequency_cm-1": 3620, "symmetry": "A", "relative_intensity": 45, "raman_active": true, "kinetic_energy": "H 94%", "motion": "stretches O–H"}, {"frequency_cm-1": 3760, "symmetry": "A", "relative_intensity": 9, "raman_active": true, "kinetic_energy": "H 94%", "motion": "stretches O–H"}]}, "structure": {"cell": {"a": 6.381, "b": 6.748, "c": 7.044, "alpha": 83.58, "beta": 73.29, "gamma": 75.94}, "sites": [["K", "1a", -0.0043, 0.0019, -0.0025], ["Sr", "1a", 0.3028, 0.4438, 0.1847], ["H", "1a", 0.0132, 0.7061, 0.723], ["H", "1a", 0.1225, 0.8542, 0.4184], ["H", "1a", 0.2246, 0.1017, 0.549], ["H", "1a", 0.3685, 0.89, 0.5892], ["H", "1a", 0.4797, 0.0238, 0.0085], ["H", "1a", 0.5181, 0.8896, 0.1905], ["H", "1a", 0.5756, 0.2024, 0.6861], ["H", "1a", 0.6183, 0.6329, 0.3975], ["H", "1a", 0.7045, 0.0041, 0.5832], ["H", "1a", 0.8285, 0.3869, 0.6942], ["H", "1a", 0.8387, 0.2712, 0.38], ["H", "1a", 0.9215, 0.7571, 0.4285], ["B", "1a", 0.8024, 0.483, 0.1463], ["C", "1a", 0.2039, 0.4005, 0.7325], ["C", "1a", 0.6, 0.6684, 0.7767], ["C", "1a", 0.7867, 0.4923, 0.8132], ["C", "1a", 0.9961, 0.5669, 0.8162], ["O", "1a", 0.0595, 0.7856, 0.3379], ["O", "1a", 0.2167, 0.9588, 0.5815], ["O", "1a", 0.2436, 0.3643, 0.5529], ["O", "1a", 0.3172, 0.3051, 0.848], ["O", "1a", 0.4233, 0.7201, 0.9099], ["O", "1a", 0.5025, 0.0314, 0.1371], ["O", "1a", 0.6008, 0.6102, 0.2695], ["O", "1a", 0.6402, 0.7533, 0.602], ["O", "1a", 0.7252, 0.1364, 0.6064], ["O", "1a", 0.7283, 0.3906, 0.9996], ["O", "1a", 0.9269, 0.3315, 0.2596], ["O", "1a", 0.9632, 0.6026, 0.0165]], "relaxed_in": "r²SCAN+rVV10", "starting_structure": "a measured one from the Crystallography Open Database"}, "ground_state": {"method": "r²SCAN+rVV10", "program": "dft", "energy_above_hull_meV_per_atom": 69, "magnetic_order": "none"}, "notes_on_the_results": {"notes": ["The second strongest line, at 3357 cm⁻¹, is 94% as strong as the strongest, so a small error could make them change places.", "The Born charges, as means over directions and each element's atoms, are 1.20 for K, 2.54 for Sr, 0.48 for H, 2.15 for B, 0.98 for C and −1.30 for O. A line's dipole needn't follow from the mean Born charges, since their principal values run from −0.05 to 1.23 for H, from 1.44 to 2.78 for B, from −0.14 to 2.79 for C and from −2.52 to −0.65 for O."]}, "run_times": {"this_property": ["r²SCAN+rVV10 finite-difference Γ-point phonons with their ground state (31 atoms, 36 k-points): 8.2 min on 16 vCPUs (AMD EPYC).", "r²SCAN DFPT permittivity and Born charges with their ground state (31 atoms, 36 k-points, further k-points of its own for the field's response): 16 s on 16 vCPUs (AMD EPYC).", "Together these used 2.3 vCPU-hours."]}}